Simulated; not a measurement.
{"conductor": "IrAl (CsCl type)", "boundary": "Σ3 (44-5)/(-2-27)[1-10] asymmetric tilt boundary", "disorientation_deg": 60.0, "series": ["The resistance of grain boundaries in IrAl (CsCl type): the misorientation of the (111) twin, on other planes through [1-10]", "The resistance of the Σ3 (44-5)/(-2-27)[1-10] asymmetric tilt boundary in cubic conductors"], "method": "Landauer transmission at zero bias between two semi-infinite perfect crystals, from plane-wave PAW DFT in our DFT code, in r²SCAN, PBEsol, LAK (the meta-GGA of Lebeda, Aschebrock and Kümmel) and PBEsol+SOC (with spin–orbit coupling), all on one structure. The junction's potential comes from a slab of 248 atoms, with about 15 Å or more of each crystal, k-points that span 57 Å or more, Fermi–Dirac occupations at 300 K and no search for lower electronic states. Each crystal's potential comes from a bulk run of its own. The plane waves fade out smoothly around 570 eV in r²SCAN, 330 eV in PBEsol, 570 eV in LAK and 330 eV in PBEsol+SOC. The conductance per area, G, is averaged over the electrons' energies at 300 K, with the atoms at rest, and is summed over 773 inequivalent k-points in r²SCAN, which the program refined. With G₁ and G₂ the perfect crystals' ballistic conductances, the specific resistance is 1/G − (1/G₁ + 1/G₂)/2, a formula that takes the arriving electrons' directions to be randomised. 1 fΩ m² is 10⁻¹⁵ Ω m². In r²SCAN, PBEsol, LAK and PBEsol+SOC we left out the program's second self-consistent run, at 300 K and on refined k-points.", "structure_found_by": "The clean boundary is flat, ordered and at 0 K. 2,983 trials on interatomic potentials, ranked by the learned potential PET-MAD, proposed its forms, at the crystal's own composition. r²SCAN relaxed the best in a periodic bicrystal, whose boundaries are about 13 Å apart, and this is the lowest that ended soundly, or the simplest that ties with it. It was then set between two perfect crystals at r²SCAN's lattice, which were held at the offset of that bicrystal's grains, and r²SCAN relaxed the 19 Å between them again, in a slab with about 7 Å or more of each.", "tests": "On 15 ordered grain boundaries in 11 conductors, 25 Å of each crystal in the slab changed the resistance by at most 0.5%. Relaxing a region about 10 Å thicker around each of those boundaries changed its resistance by at most 2%. As a second code, SIESTA with TBtrans repeated 200 of our smaller ordered boundaries in PBEsol, on the same structures and by the same formula. Of those, 95 had a guest, and 183 were drawn at random. It gave no result on 2 more. Our DFT code's whole resistance differed from SIESTA's by a median 1.3%, and by at most 20%.", "lab_check": "We found no usable measurement of the resistance of a boundary or fault in such a compound. On elemental metals' clean boundaries this method missed its lab check, as in earlier studies, since real polycrystals resisted up to several times as much.", "doubts": ["Some of these results are doubtful; see the notes after them."], "results": {"r²SCAN": {"specific_resistance_fOhm_m2": 10.4, "conductance_per_fOhm_m2": 0.07367, "perfect_crystal's_ballistic_conductance_per_fOhm_m2": {"lower grain": 0.309, "upper grain": 0.314}, "percent_of_channels_reflected": {"lower grain": 76.1, "upper grain": 76.5}, "percent_that_must_reflect_for_want_of_a_channel_at_the_same_wavevector_of_this_cell": {"lower grain": 10.0, "upper grain": 12.0}, "program's_estimate_of_the_k_sum's_error_in_the_conductance_percent": 0.8}, "PBEsol": {"specific_resistance_fOhm_m2": 9.13, "conductance_per_fOhm_m2": 0.08216, "perfect_crystal's_ballistic_conductance_per_fOhm_m2": {"lower grain": 0.325, "upper grain": 0.331}, "percent_of_channels_reflected": {"lower grain": 74.7, "upper grain": 75.2}, "percent_that_must_reflect_for_want_of_a_channel_at_the_same_wavevector_of_this_cell": {"lower grain": 10.0, "upper grain": 12.0}, "program's_estimate_of_the_k_sum's_error_in_the_conductance_percent": 0.8}, "LAK": {"specific_resistance_fOhm_m2": 12.9, "conductance_per_fOhm_m2": 0.06096, "perfect_crystal's_ballistic_conductance_per_fOhm_m2": {"lower grain": 0.282, "upper grain": 0.283}, "percent_of_channels_reflected": {"lower grain": 78.4, "upper grain": 78.5}, "percent_that_must_reflect_for_want_of_a_channel_at_the_same_wavevector_of_this_cell": {"lower grain": 12.0, "upper grain": 13.0}, "program's_estimate_of_the_k_sum's_error_in_the_conductance_percent": 0.8}, "PBEsol+SOC": {"specific_resistance_fOhm_m2": 10.2, "conductance_per_fOhm_m2": 0.07467, "perfect_crystal's_ballistic_conductance_per_fOhm_m2": {"lower grain": 0.306, "upper grain": 0.313}, "percent_of_channels_reflected": {"lower grain": 75.6, "upper grain": 76.1}, "percent_that_must_reflect_for_want_of_a_channel_at_the_same_wavevector_of_this_cell": {"lower grain": 10.0, "upper grain": 12.0}, "program's_estimate_of_the_k_sum's_error_in_the_conductance_percent": 0.8}}, "range_across_methods_as_percent_of_their_mean": 35.2, "resistivity_that_one_such_boundary_across_a_line_every_10_nm_would_add_uOhm_cm": {"r²SCAN": 104, "PBEsol": 91.3, "LAK": 129, "PBEsol+SOC": 102}, "copper_calculated_likewise": {"boundary": "Σ5 (210)[001] symmetric tilt boundary", "specific_resistance_fOhm_m2": {"r²SCAN": 0.142, "PBEsol": 0.14, "LAK": 0.146}, "this_boundary's_over_that": {"r²SCAN": 73, "PBEsol": 65, "LAK": 88}}, "the_boundary": {"about": "In r²SCAN, for the clean boundary in the periodic bicrystal. A bond joins unlike atoms within 3.24 Å. An atom is disturbed if its neighbours lie, as a root mean square, over a tenth of the shortest bond from their places in either grain.", "lattice_constants_A": [2.994, 2.994, 2.994], "energy_J_m2": 0.831, "excess_volume_A3_per_A2": 0.4, "repeat's_area_A2": 67.7, "the_boundary's_plane_is": "no mirror or glide plane", "disturbed_atoms_per_nm2": 34.0, "net_bonds_missing_per_nm2": 14.8, "shortest_distances_A": {"bicrystal": {"Al–Al": 2.63, "Al–Ir": 2.47, "Ir–Ir": 2.7}, "bulk": {"Al–Al": 2.99, "Al–Ir": 2.59, "Ir–Ir": 2.99}}}, "its_electrons": {"method": "r²SCAN", "percent_reflected_at_0.15_eV_below_the_Fermi_level_at_it_and_0.15_eV_above": [72, 76, 77], "least_and_most_Bader_charge_e": {"between_the_crystals": {"Al": [2.14, 2.33], "Ir": [-3.38, -1.66]}, "in_the_lower_crystal": {"Al": 2.33, "Ir": -2.33}}}, "structure": {"repeat_in_the_plane_A": [[4.2336, 0.0, 0.0], [-2.1168, 15.9815, 0.0]], "lower_crystal": {"fills_the_heights_below_A": 2.954, "vectors_A": [[4.2336, 0.0, 0.0], [2.1168, 15.9815, 0.0], [2.1168, 3.6449, 0.3965]], "atoms_A": [["Ir", 1.058, 7.991, 6.027], ["Al", 1.058, 5.467, 6.621]]}, "atoms_between_A": [["Al", 3.175, 4.628, 3.044], ["Ir", -1.058, 14.445, 3.25], ["Al", 1.058, 8.271, 3.444], ["Ir", 3.175, 2.114, 3.652], ["Al", -1.058, 11.918, 3.827], ["Ir", 1.058, 5.753, 4.049], ["Al", 1.058, 15.572, 4.225], ["Ir", -1.058, 9.393, 4.432], ["Al", 1.058, 3.238, 4.643], ["Ir", 1.058, 13.038, 4.815], ["Al", 3.175, 6.875, 5.049], ["Ir", 1.058, 0.714, 5.224], ["Al", 1.058, 10.515, 5.421], ["Ir", 3.175, 4.361, 5.634], ["Al", -1.058, 14.166, 5.808], ["Ir", 1.058, 8.001, 6.018], ["Al", 3.175, 1.842, 6.222], ["Ir", -1.058, 11.642, 6.387], ["Al", 1.058, 5.485, 6.654], ["Ir", 1.058, 15.281, 6.776], ["Al", -1.058, 9.117, 7.028], ["Ir", 1.058, 2.966, 7.213], ["Al", 1.058, 12.765, 7.386], ["Ir", 3.175, 6.61, 7.612], ["Al", 1.058, 0.437, 7.799], ["Ir", 1.058, 10.252, 7.968], ["Al", 3.175, 4.096, 8.255], ["Ir", -1.058, 13.886, 8.353], ["Al", 1.058, 7.728, 8.629], ["Ir", 3.175, 1.539, 8.751], ["Al", -1.058, 11.363, 8.983], ["Ir", 1.058, 5.231, 9.198], ["Al", 1.058, 15.02, 9.36], ["Ir", -1.058, 8.87, 9.556], ["Al", 1.058, 2.724, 9.828], ["Ir", 1.058, 12.491, 9.922], ["Al", 3.175, 6.326, 10.33], ["Ir", 1.058, 0.167, 10.337], ["Al", 1.058, 9.964, 10.577], ["Ir", 3.175, 3.858, 10.734], ["Al", -1.058, 13.613, 10.97], ["Ir", 1.058, 7.499, 11.147], ["Al", 3.175, 1.331, 11.323], ["Ir", -1.058, 11.098, 11.529], ["Ir", 1.058, 14.748, 11.844], ["Al", 1.058, 5.051, 11.895], ["Ir", 1.058, 2.527, 12.367], ["Al", -1.058, 8.233, 12.384], ["Al", 1.058, 12.185, 12.497], ["Al", 1.058, 0.05, 12.945], ["Ir", 1.058, 9.645, 13.036], ["Ir", -1.058, 13.522, 13.559], ["Al", 3.175, 2.331, 13.758], ["Ir", 1.058, 6.664, 13.896], ["Al", -1.058, 10.994, 14.113], ["Al", 1.058, 4.167, 14.41], ["Ir", 1.058, 15.551, 14.43], ["Ir", -1.058, 8.633, 14.849], ["Al", 1.058, 13.049, 15.018], ["Al", 3.175, 6.002, 15.018], ["Ir", 1.058, 1.543, 15.145], ["Ir", 1.058, 10.534, 15.645], ["Al", -1.058, 15.003, 15.738], ["Ir", 3.175, 3.546, 15.918], ["Al", 1.058, 7.988, 16.067], ["Ir", -1.058, 12.489, 16.376], ["Al", 3.175, 1.022, 16.51], ["Ir", 1.058, 5.497, 16.688], ["Al", -1.058, 9.965, 16.966], ["Ir", 1.058, 14.468, 17.183], ["Al", 1.058, 2.976, 17.279], ["Ir", 3.175, 7.429, 17.532], ["Al", 1.058, 11.928, 17.741], ["Ir", 1.058, 0.444, 17.938], ["Al", 3.175, 4.935, 18.062], ["Ir", 1.058, 9.399, 18.364], ["Al", -1.058, 13.89, 18.523], ["Ir", 3.175, 2.399, 18.723], ["Al", 1.058, 6.87, 18.87], ["Ir", -1.058, 11.368, 19.145], ["Al", 1.058, 15.865, 19.316], ["Ir", 1.058, 4.356, 19.49], ["Al", -1.058, 8.813, 19.695], ["Ir", 1.058, 13.326, 19.929], ["Al", 1.058, 1.838, 20.094], ["Ir", 3.175, 6.299, 20.304], ["Al", 1.058, 10.787, 20.508], ["Ir", -1.058, 15.287, 20.709], ["Al", 3.175, 3.789, 20.883], ["Ir", 1.058, 8.26, 21.098], ["Al", -1.058, 12.755, 21.306], ["Ir", 3.175, 1.262, 21.497], ["Al", 1.058, 5.744, 21.685], ["Ir", -1.058, 10.223, 21.889], ["Al", 1.058, 14.716, 22.098], ["Ir", 1.058, 3.221, 22.275]], "upper_crystal": {"fills_the_heights_above_A": 22.39, "vectors_A": [[-4.2336, 0.0, 0.0], [2.1168, -15.9815, 0.0], [2.1168, -7.0094, 0.3965]], "atoms_A": [["Ir", 3.175, 2.368, 18.722], ["Al", 3.175, -0.156, 19.317]]}}, "notes_on_the_results": {"doubts": ["In r²SCAN, PBEsol, LAK and PBEsol+SOC: a crystal's potential in the slab strays from its bulk's by over 0.15 eV somewhere, so the slab may be too short.", "In the transmission's longer slab r²SCAN leaves a force of 0.21 eV/Å on a relaxed atom."]}, "run_times": ["r²SCAN relaxation between two leads, in our DFT code (166 atoms): 182 s on 32 vCPUs (AMD EPYC).", "r²SCAN transmission in our DFT code, in which at least one calculation stopped for want of memory (248 atoms): 1,151 s on 32 vCPUs (AMD EPYC 9755).", "r²SCAN transmission in our DFT code (248 atoms): 714 s on one H100.", "PBEsol transmission in our DFT code (248 atoms): 4,773 s on 32 vCPUs (AMD EPYC).", "LAK transmission in our DFT code, in which at least one calculation stopped for want of memory (248 atoms): 1,259 s on 32 vCPUs (AMD EPYC 9755).", "LAK transmission in our DFT code (248 atoms): 816 s on one H100.", "PBEsol+SOC transmission in our DFT code (248 atoms): 2,729 s on one H100."]}